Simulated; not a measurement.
{"material": "amorphous SiO₂/largely crystalline HfO₂ with an oxide layer of Al", "family": "dipole layers between amorphous silica and largely crystalline hafnia", "design": {"dopant": "Al", "codopant": null, "share": 50}, "added_cations_1e14_per_cm2": {"Al": 7.26}, "method": "Learned potentials made this structure. NEP89 quenched the two films, and PET-MAD relaxed them, and then, with every mass set to 25 u, melted the middle of the stack at 5000 K, held it at 3200 K for 4.5 ps, cooled it to 1400 K in 9 ps and then to 100 K, and relaxed it. r²SCAN at 500 eV (PAW, Γ point, dipole correction) then relaxed it for up to 12 steps, towards 0.12 eV/Å. Atoms tagged 0 stayed where the potentials put them, and those tagged 2 moved as one body. The undoped stacks' and crystalline oxides' values were calculated beforehand in the DFT code, with the same PAW files. A threshold shift is the vacuum step of a blank, which is the same stack with a layer of HfO₂, less this stack's.", "check_against_measurements": "This method missed its check: for six elements, differences between mean shifts were 0.32 V off, where 0.25 was allowed and predicting no change gives 0.44. That supports a large change's direction, and not its size. The other quantities are unchecked. Measured with Al alone, in other stacks: +40 mV for each 10¹⁴/cm² (Suarez-Segovia et al., IEEE Electron Device Letters), and +0.12 V for 0.56 nm of its oxide (Zheng et al., IEEE Transactions on Electron Devices, 2022).", "limits": "There is no silicon channel, gate metal or fixed charge, and the layer was put at the interface by hand. The potentials have no explicit long-range electrostatics. PET-MAD's energies favour large dipoles more than r²SCAN's do, so it probably exaggerates differences between layers. The slab's free faces can set its gap. The melt's height is fixed by an assumed volume for each oxide, which the added thickness mostly repeats.", "note": "This is one small glass. Its step scatters from glass to glass by 0.6 to 1.2 V, depending on the layer, so only the mean of many is a prediction. A state's shares are as the DFT code divides it among the atoms, and another division would give other shares.", "zero_of_the_shifts": "The blank only adds HfO₂ to HfO₂, which should shift nothing, yet its vacuum step lies 0.26 ± 0.05 V from that of the stack with no layer, for an unknown cause. So the zero of these shifts is unsure by about that much, and those from the blank were mostly more negative than the measured ones.", "threshold_shift_of_all_cells_V": {"mean": 0.183, "standard_error": 0.08, "cells": 128, "mean_from_the_stack_with_no_layer": 0.448}, "r2SCAN": {"vacuum_step_hafnia_less_silica_eV": -1.431, "slab_gap_eV": 4.446, "highest_filled_state_shares": {"O": 0.95, "Si": 0.01, "Hf": 0.04, "Al": 0.01}, "lowest_empty_state_shares": {"O": 0.39, "Si": 0.0, "Hf": 0.61, "Al": 0.0}, "threshold_shift_V": -0.271, "largest_force_left_eV_per_angstrom": 0.065, "dopants": {"Al": {"effective_coordination_number": 4.04, "oxygen_bond_angstrom": 1.788, "share_of_its_oxygens_on_Si": 0.5, "share_of_its_oxygens_on_Hf": 0.5}}, "Si_O_Si_bridges": 40, "oxygens_on_one_Si": 16, "O_O_bonds": 0}, "structure_from_the_learned_potentials": {"cell_angstrom": [10.5, 10.5, 28.0], "elements": "O O O O O Si Si Si Si O Si Si O O O O O O O O Si Si O O Si Si O O O O Si O O Si Si O O Si O O Si Si Si Si O Si O O O O O O Si Si O O O Si O O O O O Si O O O O O Si O O Hf O Hf Hf Hf Hf O O O O O O O O O O O Hf O O O O O O O O O O O O O O Hf Hf Hf O O O O O Hf Hf Hf O O O O O Hf Hf Hf Hf Hf Hf O Hf O Hf Hf O O O O O Hf Hf O O Hf O O O O Al O Al Al O O Al Al O O Al O O O Al Al O O O", "tags": "01101001111001001110010101100011110000111111101110000111000000000011100122111121112121122122212112121221121221212121121212212222112211112122211211111111111111111111", "positions_angstrom": [[1.5, 6.109, 8.359], [9.8, 5.006, 11.938], [1.056, 9.826, 11.763], [9.453, 1.032, 5.032], [2.34, 7.768, 11.822], [4.208, 8.184, 6.037], [9.647, 2.476, 5.827], [9.905, 4.65, 10.404], [0.808, 8.315, 11.259], [3.748, 9.332, 10.297], [7.288, 4.128, 9.307], [3.072, 6.487, 8.226], [7.533, 4.379, 7.728], [0.814, 3.939, 9.992], [8.498, 3.562, 5.413], [2.8, 2.696, 7.351], [2.11, 1.566, 9.574], [0.15, 1.88, 11.348], [7.96, 3.158, 14.038], [9.347, 2.106, 7.39], [7.524, 4.675, 6.142], [0.014, 3.047, 17.476], [7.769, 8.031, 7.471], [2.666, 3.086, 11.593], [6.704, 9.218, 7.501], [0.176, 6.92, 8.691], [9.434, 3.236, 18.759], [3.265, 4.152, 5.267], [8.193, 6.123, 5.757], [9.105, 8.671, 5.231], [1.46, 2.61, 10.641], [5.293, 2.55, 11.814], [9.187, 0.521, 9.555], [6.335, 1.908, 10.807], [9.963, 10.041, 5.543], [0.976, 9.902, 5.024], [5.645, 8.907, 6.316], [2.952, 1.328, 8.216], [5.909, 0.372, 10.628], [10.184, 7.683, 12.234], [4.047, 3.437, 12.392], [3.762, 7.802, 10.899], [9.315, 1.008, 11.082], [7.136, 7.282, 14.204], [9.673, 5.994, 9.509], [2.338, 2.895, 5.794], [7.86, 1.805, 11.504], [3.577, 6.705, 9.732], [6.617, 5.267, 10.213], [3.351, 7.867, 7.39], [0.69, 3.065, 5.662], [9.98, 10.101, 7.166], [4.397, 5.188, 5.905], [4.945, 10.136, 9.572], [5.87, 9.039, 8.859], [4.6, 4.93, 12.327], [5.934, 4.643, 5.702], [2.359, 10.478, 5.639], [3.961, 5.355, 7.473], [3.424, 9.337, 5.217], [2.252, 0.192, 7.271], [2.692, 1.472, 5.044], [4.458, 0.77, 8.479], [8.807, 7.499, 6.364], [10.143, 7.243, 7.227], [4.354, 6.725, 5.29], [9.079, 10.435, 12.299], [8.73, 3.672, 9.901], [6.435, 2.729, 9.435], [9.003, 0.622, 7.947], [7.481, 0.161, 7.517], [0.575, 8.168, 9.673], [3.991, 5.066, 22.547], [5.141, 3.315, 22.972], [8.528, 8.667, 18.745], [8.03, 4.358, 15.6], [8.443, 5.257, 18.902], [7.994, 1.603, 18.922], [10.391, 3.325, 22.976], [1.522, 10.348, 19.348], [1.523, 3.307, 19.356], [0.882, 1.617, 17.522], [2.699, 3.323, 22.923], [6.794, 6.69, 19.225], [5.461, 5.066, 21.158], [1.058, 4.321, 17.12], [1.256, 6.851, 15.951], [5.46, 8.568, 21.156], [10.387, 10.324, 22.971], [5.627, 10.042, 17.703], [7.946, 10.322, 22.921], [7.988, 8.572, 20.964], [5.462, 1.57, 21.153], [6.956, 4.84, 17.484], [2.696, 10.32, 22.919], [6.472, 1.492, 17.573], [9.38, 0.14, 18.807], [2.74, 1.575, 20.964], [5.984, 0.839, 13.905], [2.738, 8.574, 20.959], [4.035, 0.004, 18.856], [5.138, 10.319, 22.968], [5.136, 6.817, 22.971], [9.389, 2.954, 16.301], [5.942, 6.708, 17.404], [1.326, 10.325, 21.446], [2.767, 1.689, 18.787], [7.989, 5.071, 20.966], [10.387, 6.821, 22.972], [6.046, 8.41, 14.163], [7.944, 6.825, 22.922], [4.361, 5.326, 17.694], [6.58, 3.319, 21.446], [4.735, 1.977, 15.239], [1.33, 3.325, 21.448], [4.527, 8.152, 17.841], [3.992, 3.31, 19.243], [7.991, 1.574, 20.965], [6.936, 10.245, 19.346], [7.948, 3.322, 22.923], [2.642, 4.928, 18.77], [3.989, 8.568, 22.544], [9.239, 8.572, 22.549], [5.463, 3.428, 17.847], [6.576, 6.818, 21.447], [9.242, 5.071, 22.55], [2.695, 6.824, 22.914], [3.994, 1.568, 22.547], [2.039, 6.829, 19.16], [7.889, 1.289, 13.659], [6.577, 10.32, 21.446], [0.21, 8.574, 21.159], [3.798, 2.229, 17.02], [6.842, 3.296, 19.393], [9.997, 8.945, 17.196], [9.389, 6.961, 19.229], [9.243, 1.574, 22.551], [2.829, 8.715, 18.773], [0.212, 1.577, 21.16], [2.74, 5.068, 20.962], [1.324, 6.822, 21.443], [1.902, 9.433, 17.109], [4.856, 10.415, 15.904], [0.21, 5.073, 21.157], [7.312, 6.274, 12.879], [5.913, 5.904, 11.687], [8.852, 0.07, 14.79], [0.409, 10.385, 17.896], [9.571, 9.342, 13.715], [8.67, 7.847, 14.154], [6.84, 6.309, 15.486], [0.164, 5.573, 16.061], [9.32, 6.261, 13.028], [9.225, 5.51, 17.052], [7.05, 8.54, 17.334], [5.103, 9.804, 14.248], [9.614, 5.387, 14.595], [5.967, 3.38, 15.778], [3.558, 9.92, 13.559], [0.822, 8.479, 16.068], [2.037, 9.405, 13.152], [3.724, 2.898, 13.887], [0.765, 9.168, 14.39], [5.118, 7.474, 11.644]]}, "structure_after_r2SCAN": {"cell_angstrom": [10.5, 10.5, 28.0], "elements": "O O O O O Si Si Si Si O Si Si O O O O O O O O Si Si O O Si Si O O O O Si O O Si Si O O Si O O Si Si Si Si O Si O O O O O O Si Si O O O Si O O O O O Si O O O O O Si O O Hf O Hf Hf Hf Hf O O O O O O O O O O O Hf O O O O O O O O O O O O O O Hf Hf Hf O O O O O Hf Hf Hf O O O O O Hf Hf Hf Hf Hf Hf O Hf O Hf Hf O O O O O Hf Hf O O Hf O O O O Al O Al Al O O Al Al O O Al O O O Al Al O O O", "tags": "01101001111001001110010101100011110000111111101110000111000000000011100122111121112121122122212112121221121221212121121212212222112211112122211211111111111111111111", "positions_angstrom": [[1.5, 6.109, 8.359], [9.845, 5.057, 11.936], [1.172, 9.846, 11.794], [9.453, 1.032, 5.032], [2.418, 7.774, 11.855], [4.208, 8.184, 6.037], [9.647, 2.476, 5.827], [9.948, 4.672, 10.409], [0.898, 8.344, 11.275], [3.781, 9.328, 10.312], [7.333, 4.12, 9.314], [3.072, 6.487, 8.226], [7.533, 4.379, 7.728], [0.874, 3.969, 10.04], [8.498, 3.562, 5.413], [2.8, 2.696, 7.351], [2.135, 1.583, 9.585], [0.17, 1.884, 11.334], [8.218, 3.102, 14.127], [9.347, 2.106, 7.39], [7.524, 4.675, 6.142], [0.25, 3.119, 17.572], [7.769, 8.031, 7.471], [2.693, 3.043, 11.664], [6.704, 9.218, 7.501], [0.192, 6.941, 8.695], [9.71, 3.34, 18.881], [3.265, 4.152, 5.267], [8.193, 6.123, 5.757], [9.105, 8.671, 5.231], [1.498, 2.617, 10.668], [5.33, 2.536, 11.836], [9.204, 0.499, 9.548], [6.372, 1.9, 10.828], [9.963, 10.041, 5.543], [0.976, 9.902, 5.024], [5.645, 8.907, 6.316], [2.952, 1.328, 8.216], [5.934, 0.372, 10.622], [10.274, 7.738, 12.279], [4.091, 3.426, 12.425], [3.819, 7.793, 10.898], [9.348, 0.996, 11.067], [7.22, 7.281, 14.219], [9.691, 6.009, 9.508], [2.338, 2.895, 5.794], [7.901, 1.788, 11.513], [3.575, 6.706, 9.734], [6.674, 5.255, 10.23], [3.351, 7.867, 7.39], [0.69, 3.065, 5.662], [9.98, 10.101, 7.166], [4.397, 5.188, 5.905], [4.96, 10.144, 9.571], [5.876, 9.039, 8.86], [4.633, 4.921, 12.308], [5.934, 4.643, 5.702], [2.359, 10.478, 5.639], [3.961, 5.355, 7.473], [3.424, 9.337, 5.217], [2.252, 0.192, 7.271], [2.692, 1.472, 5.044], [4.458, 0.77, 8.479], [8.807, 7.499, 6.364], [10.143, 7.243, 7.227], [4.354, 6.725, 5.29], [9.16, 10.401, 12.263], [8.788, 3.679, 9.894], [6.487, 2.718, 9.453], [9.003, 0.622, 7.947], [7.481, 0.161, 7.517], [0.62, 8.174, 9.698], [4.272, 5.156, 22.591], [5.422, 3.405, 23.015], [8.752, 8.74, 18.78], [8.239, 4.355, 15.66], [8.691, 5.336, 18.939], [8.256, 1.69, 18.947], [10.672, 3.415, 23.019], [1.77, 10.421, 19.388], [1.778, 3.395, 19.389], [1.118, 1.689, 17.594], [2.98, 3.412, 22.966], [7.061, 6.794, 19.26], [5.743, 5.156, 21.202], [1.274, 4.375, 17.138], [1.447, 6.911, 15.986], [5.742, 8.658, 21.199], [10.669, 10.414, 23.014], [5.864, 10.12, 17.75], [8.227, 10.412, 22.965], [8.269, 8.662, 21.008], [5.743, 1.659, 21.196], [7.182, 4.912, 17.543], [2.977, 10.409, 22.962], [6.716, 1.568, 17.612], [9.628, 0.216, 18.87], [3.021, 1.664, 21.007], [6.121, 0.877, 13.937], [3.02, 8.663, 21.002], [4.277, 0.074, 18.904], [5.419, 10.408, 23.012], [5.417, 6.906, 23.014], [9.546, 2.955, 16.465], [6.17, 6.785, 17.445], [1.608, 10.414, 21.489], [3.013, 1.76, 18.831], [8.27, 5.16, 21.01], [10.668, 6.911, 23.015], [6.137, 8.42, 14.204], [8.225, 6.915, 22.965], [4.6, 5.402, 17.746], [6.861, 3.408, 21.49], [4.922, 2.047, 15.286], [1.611, 3.415, 21.491], [4.761, 8.228, 17.889], [4.242, 3.382, 19.294], [8.272, 1.664, 21.008], [7.184, 10.332, 19.384], [8.229, 3.412, 22.966], [2.892, 5.012, 18.811], [4.27, 8.657, 22.588], [9.52, 8.661, 22.593], [5.701, 3.501, 17.899], [6.857, 6.908, 21.49], [9.523, 5.161, 22.594], [2.976, 6.913, 22.958], [4.275, 1.658, 22.59], [2.298, 6.907, 19.216], [8.042, 1.262, 13.664], [6.858, 10.41, 21.489], [0.492, 8.663, 21.203], [4.017, 2.295, 17.076], [7.097, 3.367, 19.433], [10.204, 9.03, 17.233], [9.64, 7.041, 19.236], [9.524, 1.664, 22.594], [3.067, 8.792, 18.807], [0.493, 1.667, 21.203], [3.021, 5.158, 21.005], [1.606, 6.912, 21.486], [2.111, 9.487, 17.143], [5.044, 10.482, 15.962], [0.491, 5.162, 21.201], [7.357, 6.257, 12.908], [5.972, 5.889, 11.705], [8.99, 0.006, 14.747], [0.645, 10.452, 17.948], [9.716, 9.286, 13.662], [8.764, 7.819, 14.141], [6.992, 6.329, 15.524], [0.375, 5.616, 16.071], [9.413, 6.283, 13.069], [9.446, 5.545, 17.072], [7.274, 8.617, 17.357], [5.233, 9.847, 14.308], [9.798, 5.399, 14.616], [6.169, 3.442, 15.813], [3.692, 9.899, 13.603], [1.011, 8.541, 16.099], [2.174, 9.392, 13.164], [3.846, 2.931, 13.951], [0.904, 9.163, 14.4], [5.184, 7.459, 11.619]]}, "run_times": ["melt and quench of 2 cells with the learned potential PET-MAD, 64 runs (164 atoms): 2,243 to 5,578 s each on 4 vCPUs (AMD EPYC, Intel Xeon).", "r²SCAN relaxation, 128 runs (164 atoms): 92 to 671 s each on 16 vCPUs (AMD EPYC, Intel Xeon).", "HSE06 single point, 4 runs (164 atoms): 344 to 856 s each on 16 vCPUs (AMD EPYC, Intel Xeon)."]}